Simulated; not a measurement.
{"formula": "BaTiO3", "space_group": "P6_3/mmc", "property": "surface energy and band edges", "of": {"face": "(1 0 -1 0)", "termination": "2 O, with Ba2Ti2O2 at 0.74 Å beneath it as cut"}, "method": {"name": "r²SCAN on a slab, with HSE06 for the band edges that are marked so", "program": "dft", "known_error": "In our tests on ten faces, ionisation energies were on average 0.4 eV off in HSE06 and 0.8 in r²SCAN, and up to 1.1 and 1.7 too low (MgO), and seven faces' affinities 0.3 and 0.4 eV off on average, and up to 0.9 and 1.2; the surface energy is untested."}, "notes": ["The cut parts a slightly buckled plane of atoms, and a face that ends in the whole plane can have very different values.", "The cut breaks 30.0 Ba–O (2.81 to 2.99 Å) and 5.0 Ti–O (1.95 Å) bonds per nm², for the two new faces together.", "The slab is bare and stoichiometric. A learned potential (PET-OMat) chose its cut and starting positions, from which r²SCAN relaxed it, with its middle held. A reconstruction may have been missed.", "The remaining notes are on the crystal's structure and ground state.", "The crystal lies 8 meV per atom above another structure of this formula, a measured one (COD 9016624) in space group R3m.", "A real form can lie above another if it is made at high pressure or temperature. DFT can also misrank two forms, as r²SCAN puts rutile above anatase, and hcp Co above bcc.", "The gap in r²SCAN is typically 20 to 30% too narrow, by our tests."], "structure": {"cell": {"a": 5.727, "c": 13.954}, "sites": [["Ba", "2b", 0, 0, 0.25], ["Ba", "4f", "1/3", "2/3", 0.097], ["Ti", "2a", 0, 0, 0], ["Ti", "4f", "1/3", "2/3", 0.6537], ["O", "6h", 0.5179, 0.0358, 0.25], ["O", "12k", 0.1652, 0.3304, 0.5806]], "relaxed_in": "r²SCAN", "starting_structure": "a measured one from the Crystallography Open Database", "slab": {"atoms": 150, "thickness_A": 24.8, "surface_cell": {"a": 5.73, "b": 13.95, "gamma": 90.0}}}, "values": {"surface_energy_J_per_m2": 1.26, "ionisation_energy_eV": 4.85, "electron_affinity_eV": 2.61, "ionisation_energy_hse06_eV": 5.56, "electron_affinity_hse06_eV": 2.25, "gap_at_face_eV": 2.24, "tensile_surface_stress_averaged_over_directions_N_per_m": -0.2, "outer_atoms_move_out_from_slab_middle_A": {"O": -0.12}}, "measured": ["Measured on BaTiO3 (P4mm): electron affinity 3.82 eV.", "Measured on BaTiO3 (phase not stated): electron affinity 3.82 eV (conduction band minimum relative to vacuum)."], "ground_state": {"method": "r²SCAN", "program": "dft", "energy_above_hull_meV_per_atom": 8, "magnetic_order": "none"}, "notes_on_the_results": {"notes": ["Another cut of this face gives 1.44 J/m²."]}, "run_times": {"this_property": ["The learned potential PET-OMat, first guess at the structure, which DFT may not use (30 atoms): 10 s on 4 vCPUs (Intel Xeon).", "The learned potential PET-OMat, screening and relaxations of candidate slabs, 7 runs: from 14 s (at most 128 atoms) to 6.7 min (at most 200 atoms, 5 faces) on 16 vCPUs, summing to 23 min.", "r²SCAN single point, 25 runs: from 16 s (90 atoms, 3 k-points, cell with vacuum) to 15 min (150 atoms, 40 k-points, cell with vacuum) on 16 vCPUs (AMD EPYC), summing to 92 min.", "r²SCAN single point, 4 runs (30 atoms): from 17 s (40 k-points) to 35 s (48 k-points) on 4 vCPUs (AMD EPYC), summing to 1.8 min.", "r²SCAN single point, 2 runs (270 atoms, 18 k-points, cell with vacuum): 17 to 21 min each on 32 vCPUs (Intel Xeon).", "r²SCAN relaxation in a fixed cell, 8 runs (cell with vacuum): from 28 s (90 atoms, 6 k-points, 6 steps) to 3.0 min (150 atoms, 6 k-points, 10 steps) on 16 vCPUs (AMD EPYC), summing to 12 min.", "r²SCAN single point with band energies, 4 runs (150 atoms, 8 k-points, bands at 18 k-points, cell with vacuum): 2.7 to 5.3 min each on 16 vCPUs (AMD EPYC), summing to 16 min.", "r²SCAN single point with band energies (30 atoms, 32 k-points, bands at 1 k-point): 17 s on 4 vCPUs (AMD EPYC).", "HSE06 single point (30 atoms, 32 k-points): 21 s on 16 vCPUs (AMD EPYC).", "HSE06 single point, 4 runs (90 atoms, 3 k-points, cell with vacuum): 2.0 to 3.2 min each on 16 vCPUs (AMD EPYC), summing to 9.8 min.", "Together these used 61 vCPU-hours.", "These runs were for 9 cuts of its faces together."]}}